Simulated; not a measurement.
{"formula": "ZnZrNb2O8", "space_group": "P2", "property": "point defect", "of": {"defect": "O vacancy", "site": ["O", "2e", 0.285, 0.8039, 0.8114]}, "method": {"name": "HSE06 supercell at one k-point, with the atoms held where r²SCAN left them after a search in PBEsol, and corrected for its size", "program": "VASP 6.6.1, with our DFT code for the band gap and the permittivities, and pydefect 0.10.1 for the correction", "known_error": "Seven anion vacancies' levels were 0.5 eV from measured ones on average."}, "notes": ["The remaining notes are on the crystal's structure and ground state.", "In a wide-gap oxide of Ti, V, Nb, Ta, Mo or W, the gap in r²SCAN is typically 0 to 15% below the measured edge of absorption, by our tests."], "caution": "Some of these results are doubtful; see the notes after them.", "structure": {"cell": {"a": 4.822, "b": 5.733, "c": 5.06, "beta": 91.12}, "sites": [["Zn", "1a", 0, 0, 0], ["Zr", "1b", 0, 0.3766, 0.5], ["Nb", "1c", 0.5, 0.5244, 0], ["Nb", "1d", 0.5, 0.8899, 0.5], ["O", "2e", 0.233, 0.0843, 0.3406], ["O", "2e", 0.2424, 0.3191, 0.838], ["O", "2e", 0.2771, 0.5901, 0.3168], ["O", "2e", 0.285, 0.8039, 0.8114]], "relaxed_in": "r²SCAN", "starting_structure": "a calculated one from the Materials Project"}, "values": {"host_band_gap_eV": 4.86, "stable_charges": [2, 1, 0], "further_charges_may_be_stable": true, "transition_levels": [{"charges": "+2/+1", "above_valence_band_eV": 3.63, "below_conduction_band_eV": 1.23}, {"charges": "+1/0", "above_valence_band_eV": 3.74, "below_conduction_band_eV": 1.11}]}, "ground_state": {"method": "r²SCAN", "program": "our DFT code", "energy_above_hull_meV_per_atom": 17, "magnetic_order": "none"}, "notes_on_the_results": {"notes": ["Charges from +2 to 0 were calculated, in a supercell of 96 atoms whose images lie 11.2 Å apart. There, at one mean-value k-point, away from Γ, VASP relaxed eight defect structures with PBEsol, and then, with r²SCAN, the best at each charge that the defect held. A relaxation stops, often at its first step in the second functional, once it is predicted to gain under 4 meV more in the first or 8 meV in the second, and that gain is counted. One that runs out of steps may have up to 50 meV left. The size correction (after Kumagai and Oba) uses a static permittivity of 22 to 45 by axis. Of three sites it is on the one that is lowest at a charge of +2, by 0.04 and 0.30 eV in PBEsol. Its other charges were started only there, and on another site its levels may differ. Of the four sites that O has, only three were calculated.", "VASP then ran HSE06 on three of the defect's structures and on the perfect cell, with the atoms held. Those are the states that were stable in r²SCAN or might become so, and the hybrid hasn't tested any other charge. The valence-band top is the perfect cell's highest level, moved by r²SCAN's step from its k-point to the true top, and the gap of 4.9 eV is HSE06's by our DFT code.", "As the Fermi level rises through the gap, the defect's charge goes from +2 to +1, then 0. (+2/+1) lies 3.63 eV above the valence-band top and 1.23 eV below the conduction-band bottom. (+1/0) lies 3.74 eV above the valence-band top and 1.11 eV below the conduction-band bottom. No negative state was found to be stable in the gap.", "Counting from the valence-band top, the study from r²SCAN's energies, in the same gap, has (+2/+1) at 3.59 eV; (+1/0) at 3.72 eV.", "At a charge of +2, its 2 nearest Nb (at first 1.97 to 2.12 Å away) move about 0.25 Å outwards, and its nearest Zn (at first 2.03 Å away) moves about 0.45 Å outwards. At a charge of +1, with one unpaired electron and 72% of the atoms' spin on one Nb, its 2 nearest Nb (at first 1.97 to 2.12 Å away) move about 0.15 Å outwards, and its nearest Zn (at first 2.03 Å away) moves about 0.35 Å outwards. At a charge of 0, its 2 nearest Nb (at first 1.97 to 2.12 Å away) move about 0.1 Å outwards, and its nearest Zn (at first 2.03 Å away) moves about 0.65 Å inwards.", "No run was made at a negative charge, since the search stops where PBEsol shows no level of the defect's own for more electrons, so such a state isn't ruled out.", "The charge +1 is stable by only 0.06 eV, which is within this method's error, so it may not be stable at all. In such a compound of Nb, HSE06's gap may be too wide as well as too narrow, and the levels' depths err with it."]}, "run_times": {"this_property": ["Our DFT code, r²SCAN single point (12 atoms, 72 k-points): 16 s on 4 vCPUs (Intel Xeon Platinum 8259CL).", "Our DFT code, HSE06 single point with band energies (12 atoms, 40 k-points, bands at 6 k-points): 50 s on 16 vCPUs (AMD EPYC).", "Our DFT code, r²SCAN single point with band energies (12 atoms, 144 k-points, bands at 4 k-points): 14 s on 4 vCPUs (AMD EPYC).", "Our DFT code, r²SCAN DFPT Γ-point phonons, permittivity and Born charges with their ground state (12 atoms, 72 k-points, further k-points of its own for the field's response): 29 s on 16 vCPUs (AMD EPYC).", "pydefect, finite-size charge corrections, 10 runs: 2 to 3 s each on 4 vCPUs (AMD EPYC), summing to 25 s.", "Its runs, timed or not, include those on the perfect crystal, and the semilocal search for the defect's structures."]}}